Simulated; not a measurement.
{"material": "amorphous Hf₀.₈Al₀.₂O₁.₃₈N₀.₃₅ on 4H-SiC", "family": "amorphous insulators on GaN and silicon carbide", "design": {"channel": "4H-SiC", "host": "Hf", "guest": "Al", "share": 0.2, "nitrogen": 0.2}, "what": "one periodic stack of amorphous Hf₀.₈Al₀.₂O₁.₃₈N₀.₃₅ and 4H-SiC(0001), with two interfaces", "formula": "Al7Hf29C120H24N15O58Si120", "method": "Quenched from the melt with the learned potential PET-MAD, and partly relaxed in r²SCAN with the channel's inner planes held. The barriers use this stack's line-up, HSE06 edges for the channel, and dielectric-dependent PBE0 edges for the vibrating glass. The channel is two mirrored halves, whose backs are capped with hydrogen and face each other across a gap.", "check_against_measurements": {"summary": "Barriers for holes were compared with 18 photoemission values from three groups, mostly of simple oxides on GaN. A change of insulator within one group's values was 0.63 eV off, against 1.03 eV for predicting no change, but among the metal oxides alone it was hardly better than predicting no change. Barriers for electrons failed the same check (1.6 eV off, no better than no change), and oxynitrides, the interface's own dipole and the other properties are unchecked.", "properties": {"barrier for holes": {"bar": "missed, with an error in a change of 0.63 eV, where 0.5 was allowed and predicting no change gives 1.03", "least_change_taken_as_resolved": "0.65 eV"}}, "failed": {"barrier for electrons": "an error in a change of 1.63 eV, against a bar of 0.50 and 1.60 for predicting no change"}}, "known_limit": "Against 12 measured cases on GaN and SiC, ten of this method's conduction edges were within about 0.8 eV, as often high as low. MgO's was about 3 eV too low, and that of an oxide of Al and Ti 1.5 eV too high. So a change in the barrier for electrons between insulators was no better than predicting none.", "caveats": ["By our own rule, a cell is partly crystallised if its cations' strongest Bragg peak is over half a perfect crystal's. Glassy ones have 0.15 to 0.4 of it, and some lie between.", "The hybrid's gaps of these glasses can miss those of real films by about 2 eV either way. Silica's is 9.9 eV against a measured 8.9 (Afanas'ev and Stesmans, 2000), and MgO's barriers on GaN are 2.3 eV for holes and 0.1 for electrons, against a measured 1.2 and 2.8 (Supardan and colleagues, 2019)."], "against_photoemission": "This very pair wasn't compared. In the check's HfO₂ on 4H-SiC, the insulator's conduction edge over the channel's valence edge is 0.23 eV above one group's measured value, and the barrier for holes is 0.57 eV above one group's measured value. Nitrogen moves the valence edge, and this design may miss by another amount.", "quench_ps": 13.8, "partly_crystallised": false, "strongest_bragg_peak_of_the_cations": 0.326, "barriers_ev": {"electrons": 0.78, "holes": 0.956}, "r2scan_gap_at_one_k_point_ev": 2.419, "largest_force_left_ev_angstrom": 0.118, "structure_from_learned_potential": {"lattice_angstrom": [[9.228, 5.328, 0.0], [-9.228, 5.328, 0.0], [0.0, 0.0, 43.666]], "sites_fractional": [["Si", 0.001, 0.5073, 0.6265], ["Si", 0.1709, 0.8416, 0.6275], ["Si", 0.0065, 0.0089, 0.6297], ["Si", 0.1726, 0.3399, 0.629], ["Si", 0.3302, 0.6708, 0.6279], ["Si", 0.3391, 0.1751, 0.6274], ["Si", 0.5011, 0.508, 0.6268], ["Si", 0.6717, 0.8399, 0.6273], ["Si", 0.5045, 0.0043, 0.6261], ["Si", 0.6684, 0.3379, 0.6241], ["Si", 0.835, 0.675, 0.6278], ["Si", 0.8346, 0.174, 0.6268], ["C", 0.1661, 0.6731, 0.6128], ["C", 0.3379, 0.0067, 0.6135], ["C", 0.1711, 0.1729, 0.6141], ["C", 0.3331, 0.5053, 0.6128], ["C", 0.5023, 0.8362, 0.6137], ["C", 0.5019, 0.3396, 0.6124], ["C", 0.6694, 0.6738, 0.6129], ["C", 0.8378, 0.0074, 0.6138], ["C", 0.6686, 0.1703, 0.6116], ["C", 0.8353, 0.5072, 0.6126], ["C", 0.0038, 0.8407, 0.6139], ["C", 0.0036, 0.3392, 0.6145], ["Si", 0.1662, 0.6676, 0.5697], ["Si", 0.3338, 0.0011, 0.5698], ["Si", 0.1672, 0.1677, 0.5704], ["Si", 0.3328, 0.5005, 0.57], ["Si", 0.5005, 0.8332, 0.57], ["Si", 0.4996, 0.3341, 0.5694], ["Si", 0.6671, 0.6682, 0.5698], ["Si", 0.8343, 0.0011, 0.5702], ["Si", 0.6668, 0.1666, 0.569], ["Si", 0.834, 0.5019, 0.5695], ["Si", 0.0006, 0.8347, 0.5704], ["Si", 0.001, 0.3342, 0.5702], ["C", 0.1667, 0.5, 0.5556], ["C", 0.3333, 0.8333, 0.5556], ["C", 0.1667, 1.0, 0.5556], ["C", 0.3333, 0.3333, 0.5556], ["C", 0.5, 0.6667, 0.5556], ["C", 0.5, 0.1667, 0.5556], ["C", 0.6667, 0.5, 0.5556], ["C", 0.8333, 0.8333, 0.5556], ["C", 0.6667, 1.0, 0.5556], ["C", 0.8333, 0.3333, 0.5556], ["C", 0.0, 0.6667, 0.5556], ["C", 0.0, 0.1667, 0.5556], ["Si", 0.1667, 0.5, 0.5123], ["Si", 0.3333, 0.8333, 0.5123], ["Si", 0.1667, 1.0, 0.5123], ["Si", 0.3333, 0.3333, 0.5123], ["Si", 0.5, 0.6667, 0.5123], ["Si", 0.5, 0.1667, 0.5123], ["Si", 0.6667, 0.5, 0.5123], ["Si", 0.8333, 0.8333, 0.5123], ["Si", 0.6667, 1.0, 0.5123], ["Si", 0.8333, 0.3333, 0.5123], ["Si", 0.0, 0.6667, 0.5123], ["Si", 0.0, 0.1667, 0.5123], ["C", 0.1667, 0.6667, 0.4978], ["C", 0.3333, 0.0, 0.4978], ["C", 0.1667, 0.1667, 0.4978], ["C", 0.3333, 0.5, 0.4978], ["C", 0.5, 0.8333, 0.4978], ["C", 0.5, 0.3333, 0.4978], ["C", 0.6667, 0.6667, 0.4978], ["C", 0.8333, 0.0, 0.4978], ["C", 0.6667, 0.1667, 0.4978], ["C", 0.8333, 0.5, 0.4978], ["C", 0.0, 0.8333, 0.4978], ["C", 0.0, 0.3333, 0.4978], ["Si", 0.1667, 0.6667, 0.4546], ["Si", 0.3333, 0.0, 0.4546], ["Si", 0.1667, 0.1667, 0.4546], ["Si", 0.3333, 0.5, 0.4546], ["Si", 0.5, 0.8333, 0.4546], ["Si", 0.5, 0.3333, 0.4546], ["Si", 0.6667, 0.6667, 0.4546], ["Si", 0.8333, 0.0, 0.4546], ["Si", 0.6667, 0.1667, 0.4546], ["Si", 0.8333, 0.5, 0.4546], ["Si", 0.0, 0.8333, 0.4546], ["Si", 0.0, 0.3333, 0.4546], ["C", 1.0, 0.5, 0.4403], ["C", 0.1667, 0.8333, 0.4403], ["C", 0.0, 0.0, 0.4403], ["C", 0.1667, 0.3333, 0.4403], ["C", 0.3333, 0.6667, 0.4403], ["C", 0.3333, 0.1667, 0.4403], ["C", 0.5, 0.5, 0.4403], ["C", 0.6667, 0.8333, 0.4403], ["C", 0.5, 1.0, 0.4403], ["C", 0.6667, 0.3333, 0.4403], ["C", 0.8333, 0.6667, 0.4403], ["C", 0.8333, 0.1667, 0.4403], ["Si", 1.0, 0.5, 0.3969], ["Si", 0.1667, 0.8333, 0.3969], ["Si", 0.0, 0.0, 0.3969], ["Si", 0.1667, 0.3333, 0.3969], ["Si", 0.3333, 0.6667, 0.3969], ["Si", 0.3333, 0.1667, 0.3969], ["Si", 0.5, 0.5, 0.3969], ["Si", 0.6667, 0.8333, 0.3969], ["Si", 0.5, 1.0, 0.3969], ["Si", 0.6667, 0.3333, 0.3969], ["Si", 0.8333, 0.6667, 0.3969], ["Si", 0.8333, 0.1667, 0.3969], ["C", 0.1667, 0.6667, 0.3825], ["C", 0.3333, 0.0, 0.3825], ["C", 0.1667, 0.1667, 0.3825], ["C", 0.3333, 0.5, 0.3825], ["C", 0.5, 0.8333, 0.3825], ["C", 0.5, 0.3333, 0.3825], ["C", 0.6667, 0.6667, 0.3825], ["C", 0.8333, 0.0, 0.3825], ["C", 0.6667, 0.1667, 0.3825], ["C", 0.8333, 0.5, 0.3825], ["C", 0.0, 0.8333, 0.3825], ["C", 0.0, 0.3333, 0.3825], ["H", 0.1667, 0.6667, 0.358], ["H", 0.3333, 0.0, 0.358], ["H", 0.1667, 0.1667, 0.358], ["H", 0.3333, 0.5, 0.358], ["H", 0.5, 0.8333, 0.358], ["H", 0.5, 0.3333, 0.358], ["H", 0.6667, 0.6667, 0.358], ["H", 0.8333, 0.0, 0.358], ["H", 0.6667, 0.1667, 0.358], ["H", 0.8333, 0.5, 0.358], ["H", 0.0, 0.8333, 0.358], ["H", 0.0, 0.3333, 0.358], ["Si", 0.996, 0.4993, 0.9995], ["Si", 0.1624, 0.8287, 1.0], ["Si", 0.995, 0.997, 0.997], ["Si", 0.1706, 0.3312, 0.0018], ["Si", 0.3329, 0.666, 0.9992], ["Si", 0.3267, 0.16, 0.0005], ["Si", 0.4972, 0.4986, 0.9989], ["Si", 0.6668, 0.8338, 0.0006], ["Si", 0.499, 0.0005, 0.9989], ["Si", 0.6581, 0.326, 0.9991], ["Si", 0.8286, 0.6614, 0.0], ["Si", 0.8339, 0.1675, 0.9992], ["C", 0.1643, 0.6637, 0.0139], ["C", 0.3311, 0.9953, 0.0143], ["C", 0.1615, 0.1606, 0.0148], ["C", 0.3341, 0.501, 0.0148], ["C", 0.499, 0.8337, 0.0136], ["C", 0.4952, 0.3303, 0.0135], ["C", 0.6646, 0.665, 0.014], ["C", 0.8327, 0.0003, 0.0139], ["C", 0.6654, 0.1651, 0.0137], ["C", 0.8271, 0.4942, 0.0137], ["C", 0.9957, 0.8303, 0.0133], ["C", 0.0011, 0.3343, 0.0136], ["Si", 0.1664, 0.666, 0.0574], ["Si", 0.333, 0.9989, 0.0576], ["Si", 0.1653, 0.1649, 0.0577], ["Si", 0.3338, 0.5006, 0.0578], ["Si", 0.4997, 0.8336, 0.0573], ["Si", 0.4992, 0.333, 0.0573], ["Si", 0.6663, 0.6664, 0.0575], ["Si", 0.8338, 0.0003, 0.0573], ["Si", 0.6663, 0.1663, 0.0574], ["Si", 0.8321, 0.4988, 0.0575], ["Si", 0.9992, 0.8333, 0.0571], ["Si", 0.0002, 0.3337, 0.0574], ["C", 0.1667, 0.5, 0.072], ["C", 0.3333, 0.8333, 0.072], ["C", 0.1667, 1.0, 0.072], ["C", 0.3333, 0.3333, 0.072], ["C", 0.5, 0.6667, 0.072], ["C", 0.5, 0.1667, 0.072], ["C", 0.6667, 0.5, 0.072], ["C", 0.8333, 0.8333, 0.072], ["C", 0.6667, 1.0, 0.072], ["C", 0.8333, 0.3333, 0.072], ["C", 0.0, 0.6667, 0.072], ["C", 0.0, 0.1667, 0.072], ["Si", 0.1667, 0.5, 0.1153], ["Si", 0.3333, 0.8333, 0.1153], ["Si", 0.1667, 1.0, 0.1153], ["Si", 0.3333, 0.3333, 0.1153], ["Si", 0.5, 0.6667, 0.1153], ["Si", 0.5, 0.1667, 0.1153], ["Si", 0.6667, 0.5, 0.1153], ["Si", 0.8333, 0.8333, 0.1153], ["Si", 0.6667, 1.0, 0.1153], ["Si", 0.8333, 0.3333, 0.1153], ["Si", 0.0, 0.6667, 0.1153], ["Si", 0.0, 0.1667, 0.1153], ["C", 0.1667, 0.6667, 0.1298], ["C", 0.3333, 0.0, 0.1298], ["C", 0.1667, 0.1667, 0.1298], ["C", 0.3333, 0.5, 0.1298], ["C", 0.5, 0.8333, 0.1298], ["C", 0.5, 0.3333, 0.1298], ["C", 0.6667, 0.6667, 0.1298], ["C", 0.8333, 0.0, 0.1298], ["C", 0.6667, 0.1667, 0.1298], ["C", 0.8333, 0.5, 0.1298], ["C", 0.0, 0.8333, 0.1298], ["C", 0.0, 0.3333, 0.1298], ["Si", 0.1667, 0.6667, 0.173], ["Si", 0.3333, 0.0, 0.173], ["Si", 0.1667, 0.1667, 0.173], ["Si", 0.3333, 0.5, 0.173], ["Si", 0.5, 0.8333, 0.173], ["Si", 0.5, 0.3333, 0.173], ["Si", 0.6667, 0.6667, 0.173], ["Si", 0.8333, 0.0, 0.173], ["Si", 0.6667, 0.1667, 0.173], ["Si", 0.8333, 0.5, 0.173], ["Si", 0.0, 0.8333, 0.173], ["Si", 0.0, 0.3333, 0.173], ["C", 1.0, 0.5, 0.1873], ["C", 0.1667, 0.8333, 0.1873], ["C", 0.0, 0.0, 0.1873], ["C", 0.1667, 0.3333, 0.1873], ["C", 0.3333, 0.6667, 0.1873], ["C", 0.3333, 0.1667, 0.1873], ["C", 0.5, 0.5, 0.1873], ["C", 0.6667, 0.8333, 0.1873], ["C", 0.5, 1.0, 0.1873], ["C", 0.6667, 0.3333, 0.1873], ["C", 0.8333, 0.6667, 0.1873], ["C", 0.8333, 0.1667, 0.1873], ["Si", 1.0, 0.5, 0.2306], ["Si", 0.1667, 0.8333, 0.2306], ["Si", 0.0, 0.0, 0.2306], ["Si", 0.1667, 0.3333, 0.2306], ["Si", 0.3333, 0.6667, 0.2306], ["Si", 0.3333, 0.1667, 0.2306], ["Si", 0.5, 0.5, 0.2306], ["Si", 0.6667, 0.8333, 0.2306], ["Si", 0.5, 1.0, 0.2306], ["Si", 0.6667, 0.3333, 0.2306], ["Si", 0.8333, 0.6667, 0.2306], ["Si", 0.8333, 0.1667, 0.2306], ["C", 0.1667, 0.6667, 0.2451], ["C", 0.3333, 0.0, 0.2451], ["C", 0.1667, 0.1667, 0.2451], ["C", 0.3333, 0.5, 0.2451], ["C", 0.5, 0.8333, 0.2451], ["C", 0.5, 0.3333, 0.2451], ["C", 0.6667, 0.6667, 0.2451], ["C", 0.8333, 0.0, 0.2451], ["C", 0.6667, 0.1667, 0.2451], ["C", 0.8333, 0.5, 0.2451], ["C", 0.0, 0.8333, 0.2451], ["C", 0.0, 0.3333, 0.2451], ["H", 0.1667, 0.6667, 0.2696], ["H", 0.3333, 0.0, 0.2696], ["H", 0.1667, 0.1667, 0.2696], ["H", 0.3333, 0.5, 0.2696], ["H", 0.5, 0.8333, 0.2696], ["H", 0.5, 0.3333, 0.2696], ["H", 0.6667, 0.6667, 0.2696], ["H", 0.8333, 0.0, 0.2696], ["H", 0.6667, 0.1667, 0.2696], ["H", 0.8333, 0.5, 0.2696], ["H", 0.0, 0.8333, 0.2696], ["H", 0.0, 0.3333, 0.2696], ["N", 0.8252, 0.5205, 0.8332], ["O", 0.311, 0.543, 0.8346], ["Hf", 0.3576, 0.019, 0.695], ["O", 0.2124, 0.8577, 0.9087], ["Hf", 0.5538, 0.3898, 0.6929], ["O", 0.62, 0.6333, 0.8379], ["O", 0.6472, 0.313, 0.9606], ["O", 0.1594, 0.5112, 0.7177], ["N", 0.234, 0.0511, 0.726], ["O", 0.3908, 0.4487, 0.893], ["O", 0.7977, 0.9863, 0.8422], ["Hf", 0.0507, 0.8946, 0.7512], ["O", 0.2585, 0.4497, 0.7722], ["N", 0.6251, 0.7661, 0.9035], ["Hf", 0.9673, 0.0193, 0.8712], ["Hf", 0.3455, 0.8626, 0.8752], ["O", 0.1908, 0.8526, 0.6657], ["Hf", 0.9182, 0.6672, 0.868], ["O", 0.8314, 0.6905, 0.6649], ["Hf", 0.6894, 0.2215, 0.7475], ["O", 0.9863, 0.5047, 0.6651], ["O", 0.6515, 0.6045, 0.7801], ["Al", 0.2492, 0.5727, 0.8005], ["N", 0.5018, 0.0604, 0.7699], ["O", 0.6736, 0.1587, 0.8343], ["O", 0.351, 0.1784, 0.666], ["Hf", 0.1551, 0.1698, 0.6995], ["O", 0.9662, 0.7058, 0.7783], ["N", 0.0344, 0.1652, 0.7349], ["Hf", 0.1609, 0.6577, 0.9305], ["O", 0.3496, 0.7544, 0.7867], ["Al", 0.9258, 0.5402, 0.7981], ["Hf", 0.3438, 0.2518, 0.8785], ["Hf", 0.7645, 0.8254, 0.8158], ["O", 0.4882, 0.8309, 0.8462], ["O", 0.8134, 0.6435, 0.9617], ["O", 0.1545, 0.82, 0.9621], ["Hf", 0.0465, 0.3552, 0.7508], ["O", 0.1502, 0.1551, 0.9067], ["Hf", 0.8022, 0.5966, 0.7427], ["O", 0.8131, 0.1808, 0.6652], ["Hf", 0.1709, 0.0011, 0.9338], ["O", 0.7645, 0.4506, 0.7099], ["N", 0.5368, 0.0019, 0.901], ["Hf", 0.7195, 0.142, 0.8779], ["O", 0.5079, 0.0102, 0.9605], ["O", 0.7083, 0.2881, 0.9065], ["O", 0.8467, 0.1792, 0.9619], ["Al", 0.8515, 0.8448, 0.6839], ["O", 0.9849, 0.5132, 0.9615], ["O", 0.3151, 0.1373, 0.9636], ["O", 0.4793, 0.3208, 0.8442], ["Hf", 0.6254, 0.4606, 0.8172], ["Hf", 0.4625, 0.6428, 0.867], ["Al", 0.3672, 0.1228, 0.7635], ["O", 0.9612, 0.8695, 0.9014], ["O", 0.9134, 0.9266, 0.7805], ["Hf", 0.8076, 0.4759, 0.9314], ["N", 0.891, 0.1353, 0.8946], ["O", 0.6124, 0.5491, 0.7237], ["O", 0.1721, 0.1068, 0.8501], ["Hf", 0.5196, 0.8387, 0.9306], ["O", 0.0601, 0.4969, 0.7897], ["O", 0.1833, 0.3387, 0.6672], ["Hf", 0.3516, 0.5362, 0.692], ["N", 0.3364, 0.6896, 0.9], ["Hf", 0.0068, 0.2074, 0.9336], ["O", 0.4508, 0.6601, 0.7308], ["Hf", 0.4528, 0.4854, 0.7569], ["O", 0.3671, 0.994, 0.8368], ["O", 0.0126, 0.7176, 0.7218], ["O", 0.646, 0.8983, 0.7839], ["Hf", 0.5319, 0.9856, 0.8135], ["Al", 0.5458, 0.1518, 0.9305], ["O", 0.7713, 0.426, 0.7718], ["O", 0.3237, 0.8388, 0.718], ["O", 0.6951, 0.8654, 0.6666], ["Al", 0.8321, 0.3589, 0.6849], ["O", 0.67, 0.8358, 0.9626], ["Hf", 0.4724, 0.8462, 0.7494], ["O", 0.5185, 0.0056, 0.6646], ["O", 0.5305, 0.1969, 0.7143], ["O", 0.8807, 0.3114, 0.7197], ["N", 0.499, 0.5104, 0.6651], ["O", 0.983, 0.5736, 0.9026], ["Hf", 0.1527, 0.9316, 0.8274], ["O", 0.4897, 0.5009, 0.9615], ["O", 0.8454, 0.1991, 0.7716], ["O", 0.4553, 0.31, 0.7744], ["Hf", 0.8288, 0.0176, 0.7521], ["O", 0.2069, 0.0007, 0.7844], ["N", 0.6637, 0.0063, 0.7239], ["Hf", 0.1469, 0.6692, 0.6955], ["O", 0.7562, 0.5932, 0.9038], ["O", 0.854, 0.8401, 0.7248], ["Al", 0.6746, 0.0122, 0.6831], ["O", 0.675, 0.3363, 0.6616], ["O", 0.4006, 0.1561, 0.9092], ["Hf", 0.7855, 0.7787, 0.9301], ["O", 0.1321, 0.7562, 0.8508], ["N", 0.9371, 0.8405, 0.8403], ["O", 0.1911, 0.3269, 0.9645], ["N", 0.0074, 0.012, 0.6691], ["O", 0.3536, 0.3573, 0.7166], ["N", 0.9896, 0.9937, 0.957], ["Hf", 0.3285, 0.493, 0.9346], ["N", 0.3077, 0.6651, 0.6662], ["O", 0.121, 0.426, 0.9216], ["N", 0.337, 0.6705, 0.9592]]}, "structure_after_r2scan": {"lattice_angstrom": [[9.228, 5.328, 0.0], [-9.228, 5.328, 0.0], [0.0, 0.0, 43.666]], "sites_fractional": [["Si", 1.0, 0.5037, 0.627], ["Si", 0.1694, 0.8369, 0.6279], ["Si", 0.0052, 0.005, 0.63], ["Si", 0.172, 0.3361, 0.6293], ["Si", 0.3301, 0.6671, 0.6286], ["Si", 0.3383, 0.1711, 0.6277], ["Si", 0.5016, 0.5043, 0.6274], ["Si", 0.6709, 0.8366, 0.6274], ["Si", 0.5042, 0.0013, 0.6264], ["Si", 0.6682, 0.3349, 0.6245], ["Si", 0.8345, 0.6715, 0.6281], ["Si", 0.8336, 0.1705, 0.627], ["C", 0.1656, 0.6694, 0.6132], ["C", 0.3369, 0.003, 0.6138], ["C", 0.1704, 0.1697, 0.6143], ["C", 0.3333, 0.5021, 0.6132], ["C", 0.5016, 0.8334, 0.6138], ["C", 0.5017, 0.336, 0.6127], ["C", 0.669, 0.6708, 0.613], ["C", 0.8369, 0.0045, 0.6139], ["C", 0.668, 0.1678, 0.6117], ["C", 0.8348, 0.5042, 0.6128], ["C", 0.0032, 0.8374, 0.614], ["C", 0.003, 0.3362, 0.6147], ["Si", 0.166, 0.6669, 0.57], ["Si", 0.3337, 0.0005, 0.57], ["Si", 0.1672, 0.1671, 0.5705], ["Si", 0.3329, 0.5001, 0.5702], ["Si", 0.5003, 0.8326, 0.5701], ["Si", 0.4996, 0.3336, 0.5696], ["Si", 0.6669, 0.6676, 0.57], ["Si", 0.8342, 0.0008, 0.5703], ["Si", 0.6667, 0.1663, 0.5691], ["Si", 0.8339, 0.5016, 0.5697], ["Si", 0.0006, 0.8341, 0.5705], ["Si", 0.0009, 0.3338, 0.5704], ["C", 0.1667, 0.5, 0.5556], ["C", 0.3333, 0.8333, 0.5556], ["C", 0.1667, 1.0, 0.5556], ["C", 0.3333, 0.3333, 0.5556], ["C", 0.5, 0.6667, 0.5556], ["C", 0.5, 0.1667, 0.5556], ["C", 0.6667, 0.5, 0.5556], ["C", 0.8333, 0.8333, 0.5556], ["C", 0.6667, 1.0, 0.5556], ["C", 0.8333, 0.3333, 0.5556], ["C", 0.0, 0.6667, 0.5556], ["C", 0.0, 0.1667, 0.5556], ["Si", 0.1667, 0.5, 0.5123], ["Si", 0.3333, 0.8333, 0.5123], ["Si", 0.1667, 1.0, 0.5123], ["Si", 0.3333, 0.3333, 0.5123], ["Si", 0.5, 0.6667, 0.5123], ["Si", 0.5, 0.1667, 0.5123], ["Si", 0.6667, 0.5, 0.5123], ["Si", 0.8333, 0.8333, 0.5123], ["Si", 0.6667, 1.0, 0.5123], ["Si", 0.8333, 0.3333, 0.5123], ["Si", 0.0, 0.6667, 0.5123], ["Si", 0.0, 0.1667, 0.5123], ["C", 0.1667, 0.6667, 0.4978], ["C", 0.3333, 0.0, 0.4978], ["C", 0.1667, 0.1667, 0.4978], ["C", 0.3333, 0.5, 0.4978], ["C", 0.5, 0.8333, 0.4978], ["C", 0.5, 0.3333, 0.4978], ["C", 0.6667, 0.6667, 0.4978], ["C", 0.8333, 0.0, 0.4978], ["C", 0.6667, 0.1667, 0.4978], ["C", 0.8333, 0.5, 0.4978], ["C", 0.0, 0.8333, 0.4978], ["C", 0.0, 0.3333, 0.4978], ["Si", 0.1667, 0.6667, 0.4546], ["Si", 0.3333, 0.0, 0.4546], ["Si", 0.1667, 0.1667, 0.4546], ["Si", 0.3333, 0.5, 0.4546], ["Si", 0.5, 0.8333, 0.4546], ["Si", 0.5, 0.3333, 0.4546], ["Si", 0.6667, 0.6667, 0.4546], ["Si", 0.8333, 0.0, 0.4546], ["Si", 0.6667, 0.1667, 0.4546], ["Si", 0.8333, 0.5, 0.4546], ["Si", 0.0, 0.8333, 0.4546], ["Si", 0.0, 0.3333, 0.4546], ["C", 1.0, 0.5, 0.4403], ["C", 0.1667, 0.8333, 0.4403], ["C", 0.0, 0.0, 0.4403], ["C", 0.1667, 0.3333, 0.4403], ["C", 0.3333, 0.6667, 0.4403], ["C", 0.3333, 0.1667, 0.4403], ["C", 0.5, 0.5, 0.4403], ["C", 0.6667, 0.8333, 0.4403], ["C", 0.5, 1.0, 0.4403], ["C", 0.6667, 0.3333, 0.4403], ["C", 0.8333, 0.6667, 0.4403], ["C", 0.8333, 0.1667, 0.4403], ["Si", 1.0, 0.5, 0.3969], ["Si", 0.1667, 0.8333, 0.3969], ["Si", 0.0, 0.0, 0.3969], ["Si", 0.1667, 0.3333, 0.3969], ["Si", 0.3333, 0.6667, 0.3969], ["Si", 0.3333, 0.1667, 0.3969], ["Si", 0.5, 0.5, 0.3969], ["Si", 0.6667, 0.8333, 0.3969], ["Si", 0.5, 1.0, 0.3969], ["Si", 0.6667, 0.3333, 0.3969], ["Si", 0.8333, 0.6667, 0.3969], ["Si", 0.8333, 0.1667, 0.3969], ["C", 0.1667, 0.6667, 0.3825], ["C", 0.3333, 0.0, 0.3825], ["C", 0.1667, 0.1667, 0.3825], ["C", 0.3333, 0.5, 0.3825], ["C", 0.5, 0.8333, 0.3825], ["C", 0.5, 0.3333, 0.3825], ["C", 0.6667, 0.6667, 0.3825], ["C", 0.8333, 0.0, 0.3825], ["C", 0.6667, 0.1667, 0.3825], ["C", 0.8333, 0.5, 0.3825], ["C", 0.0, 0.8333, 0.3825], ["C", 0.0, 0.3333, 0.3825], ["H", 0.1667, 0.6667, 0.358], ["H", 0.3333, 0.0, 0.358], ["H", 0.1667, 0.1667, 0.358], ["H", 0.3333, 0.5, 0.358], ["H", 0.5, 0.8333, 0.358], ["H", 0.5, 0.3333, 0.358], ["H", 0.6667, 0.6667, 0.358], ["H", 0.8333, 0.0, 0.358], ["H", 0.6667, 0.1667, 0.358], ["H", 0.8333, 0.5, 0.358], ["H", 0.0, 0.8333, 0.358], ["H", 0.0, 0.3333, 0.358], ["Si", 0.9961, 0.4984, 0.0], ["Si", 0.1623, 0.8279, 0.0004], ["Si", 0.9951, 0.9958, 0.9974], ["Si", 0.1702, 0.3301, 0.0021], ["Si", 0.3326, 0.6646, 0.9995], ["Si", 0.3264, 0.159, 0.0009], ["Si", 0.4962, 0.4972, 0.9992], ["Si", 0.6668, 0.8327, 0.0009], ["Si", 0.4997, 0.9997, 0.9994], ["Si", 0.6582, 0.325, 0.9995], ["Si", 0.8282, 0.6603, 0.0004], ["Si", 0.8339, 0.1663, 0.9998], ["C", 0.1644, 0.6631, 0.0142], ["C", 0.3315, 0.9947, 0.0145], ["C", 0.1616, 0.16, 0.0151], ["C", 0.3334, 0.4997, 0.0151], ["C", 0.4991, 0.8327, 0.0137], ["C", 0.4952, 0.3293, 0.0136], ["C", 0.6641, 0.6638, 0.0142], ["C", 0.8324, 0.9992, 0.0142], ["C", 0.6656, 0.1645, 0.0141], ["C", 0.8271, 0.4934, 0.014], ["C", 0.9957, 0.8292, 0.0136], ["C", 0.0011, 0.3336, 0.0139], ["Si", 0.1664, 0.6659, 0.0575], ["Si", 0.3331, 0.9988, 0.0576], ["Si", 0.1652, 0.1647, 0.0577], ["Si", 0.3336, 0.5003, 0.0578], ["Si", 0.4997, 0.8335, 0.0573], ["Si", 0.4991, 0.3328, 0.0573], ["Si", 0.6661, 0.6661, 0.0575], ["Si", 0.8337, 0.0001, 0.0573], ["Si", 0.6664, 0.1662, 0.0574], ["Si", 0.8319, 0.4985, 0.0575], ["Si", 0.9991, 0.8331, 0.0572], ["Si", 0.0003, 0.3337, 0.0574], ["C", 0.1667, 0.5, 0.072], ["C", 0.3333, 0.8333, 0.072], ["C", 0.1667, 1.0, 0.072], ["C", 0.3333, 0.3333, 0.072], ["C", 0.5, 0.6667, 0.072], ["C", 0.5, 0.1667, 0.072], ["C", 0.6667, 0.5, 0.072], ["C", 0.8333, 0.8333, 0.072], ["C", 0.6667, 1.0, 0.072], ["C", 0.8333, 0.3333, 0.072], ["C", 0.0, 0.6667, 0.072], ["C", 0.0, 0.1667, 0.072], ["Si", 0.1667, 0.5, 0.1153], ["Si", 0.3333, 0.8333, 0.1153], ["Si", 0.1667, 1.0, 0.1153], ["Si", 0.3333, 0.3333, 0.1153], ["Si", 0.5, 0.6667, 0.1153], ["Si", 0.5, 0.1667, 0.1153], ["Si", 0.6667, 0.5, 0.1153], ["Si", 0.8333, 0.8333, 0.1153], ["Si", 0.6667, 1.0, 0.1153], ["Si", 0.8333, 0.3333, 0.1153], ["Si", 0.0, 0.6667, 0.1153], ["Si", 0.0, 0.1667, 0.1153], ["C", 0.1667, 0.6667, 0.1298], ["C", 0.3333, 0.0, 0.1298], ["C", 0.1667, 0.1667, 0.1298], ["C", 0.3333, 0.5, 0.1298], ["C", 0.5, 0.8333, 0.1298], ["C", 0.5, 0.3333, 0.1298], ["C", 0.6667, 0.6667, 0.1298], ["C", 0.8333, 0.0, 0.1298], ["C", 0.6667, 0.1667, 0.1298], ["C", 0.8333, 0.5, 0.1298], ["C", 0.0, 0.8333, 0.1298], ["C", 0.0, 0.3333, 0.1298], ["Si", 0.1667, 0.6667, 0.173], ["Si", 0.3333, 0.0, 0.173], ["Si", 0.1667, 0.1667, 0.173], ["Si", 0.3333, 0.5, 0.173], ["Si", 0.5, 0.8333, 0.173], ["Si", 0.5, 0.3333, 0.173], ["Si", 0.6667, 0.6667, 0.173], ["Si", 0.8333, 0.0, 0.173], ["Si", 0.6667, 0.1667, 0.173], ["Si", 0.8333, 0.5, 0.173], ["Si", 0.0, 0.8333, 0.173], ["Si", 0.0, 0.3333, 0.173], ["C", 1.0, 0.5, 0.1873], ["C", 0.1667, 0.8333, 0.1873], ["C", 0.0, 0.0, 0.1873], ["C", 0.1667, 0.3333, 0.1873], ["C", 0.3333, 0.6667, 0.1873], ["C", 0.3333, 0.1667, 0.1873], ["C", 0.5, 0.5, 0.1873], ["C", 0.6667, 0.8333, 0.1873], ["C", 0.5, 1.0, 0.1873], ["C", 0.6667, 0.3333, 0.1873], ["C", 0.8333, 0.6667, 0.1873], ["C", 0.8333, 0.1667, 0.1873], ["Si", 1.0, 0.5, 0.2306], ["Si", 0.1667, 0.8333, 0.2306], ["Si", 0.0, 0.0, 0.2306], ["Si", 0.1667, 0.3333, 0.2306], ["Si", 0.3333, 0.6667, 0.2306], ["Si", 0.3333, 0.1667, 0.2306], ["Si", 0.5, 0.5, 0.2306], ["Si", 0.6667, 0.8333, 0.2306], ["Si", 0.5, 1.0, 0.2306], ["Si", 0.6667, 0.3333, 0.2306], ["Si", 0.8333, 0.6667, 0.2306], ["Si", 0.8333, 0.1667, 0.2306], ["C", 0.1667, 0.6667, 0.2451], ["C", 0.3333, 0.0, 0.2451], ["C", 0.1667, 0.1667, 0.2451], ["C", 0.3333, 0.5, 0.2451], ["C", 0.5, 0.8333, 0.2451], ["C", 0.5, 0.3333, 0.2451], ["C", 0.6667, 0.6667, 0.2451], ["C", 0.8333, 0.0, 0.2451], ["C", 0.6667, 0.1667, 0.2451], ["C", 0.8333, 0.5, 0.2451], ["C", 0.0, 0.8333, 0.2451], ["C", 0.0, 0.3333, 0.2451], ["H", 0.1667, 0.6667, 0.2696], ["H", 0.3333, 0.0, 0.2696], ["H", 0.1667, 0.1667, 0.2696], ["H", 0.3333, 0.5, 0.2696], ["H", 0.5, 0.8333, 0.2696], ["H", 0.5, 0.3333, 0.2696], ["H", 0.6667, 0.6667, 0.2696], ["H", 0.8333, 0.0, 0.2696], ["H", 0.6667, 0.1667, 0.2696], ["H", 0.8333, 0.5, 0.2696], ["H", 0.0, 0.8333, 0.2696], ["H", 0.0, 0.3333, 0.2696], ["N", 0.826, 0.5115, 0.8344], ["O", 0.3107, 0.5358, 0.8358], ["Hf", 0.3536, 0.0083, 0.6948], ["O", 0.2201, 0.8581, 0.9092], ["Hf", 0.5501, 0.3778, 0.6934], ["O", 0.6258, 0.6266, 0.8393], ["O", 0.6477, 0.3115, 0.9611], ["O", 0.1609, 0.5042, 0.7182], ["N", 0.2304, 0.0408, 0.7259], ["O", 0.3917, 0.4437, 0.8936], ["O", 0.8025, 0.9808, 0.8419], ["Hf", 0.0491, 0.8818, 0.7512], ["O", 0.2568, 0.4379, 0.7734], ["N", 0.6254, 0.7618, 0.9043], ["Hf", 0.9708, 0.0133, 0.8712], ["Hf", 0.3467, 0.8542, 0.875], ["O", 0.1875, 0.8433, 0.6659], ["Hf", 0.9175, 0.6617, 0.8686], ["O", 0.831, 0.685, 0.6652], ["Hf", 0.6886, 0.2121, 0.7474], ["O", 0.9849, 0.4996, 0.6656], ["O", 0.647, 0.5909, 0.7808], ["Al", 0.2479, 0.5609, 0.8013], ["N", 0.5031, 0.0506, 0.7702], ["O", 0.6756, 0.1526, 0.835], ["O", 0.3501, 0.1719, 0.6663], ["Hf", 0.1527, 0.1623, 0.6998], ["O", 0.9624, 0.6938, 0.7791], ["N", 0.0358, 0.1587, 0.7358], ["Hf", 0.1618, 0.6582, 0.9311], ["O", 0.3502, 0.7414, 0.7872], ["Al", 0.9243, 0.529, 0.7989], ["Hf", 0.3448, 0.2475, 0.8793], ["Hf", 0.7684, 0.8185, 0.8161], ["O", 0.4946, 0.8257, 0.847], ["O", 0.8129, 0.6419, 0.9623], ["O", 0.1535, 0.8187, 0.9626], ["Hf", 0.0461, 0.3468, 0.7514], ["O", 0.1494, 0.1518, 0.9068], ["Hf", 0.7983, 0.5829, 0.7435], ["O", 0.8121, 0.1755, 0.6654], ["Hf", 0.1721, 0.998, 0.934], ["O", 0.7579, 0.4329, 0.7115], ["N", 0.536, 0.998, 0.9014], ["Hf", 0.7205, 0.1345, 0.8787], ["O", 0.5109, 0.0093, 0.9611], ["O", 0.7149, 0.2825, 0.9077], ["O", 0.8485, 0.178, 0.9626], ["Al", 0.8495, 0.8385, 0.684], ["O", 0.9863, 0.5127, 0.9621], ["O", 0.3117, 0.1336, 0.9642], ["O", 0.4836, 0.314, 0.8455], ["Hf", 0.628, 0.4525, 0.8183], ["Hf", 0.4658, 0.6364, 0.8675], ["Al", 0.3658, 0.1094, 0.7629], ["O", 0.9657, 0.8651, 0.9019], ["O", 0.9152, 0.9179, 0.7806], ["Hf", 0.8086, 0.4734, 0.9322], ["N", 0.8809, 0.1117, 0.8968], ["O", 0.6093, 0.5357, 0.7245], ["O", 0.1769, 0.0977, 0.8507], ["Hf", 0.521, 0.8356, 0.9311], ["O", 0.0589, 0.4863, 0.791], ["O", 0.1833, 0.3332, 0.6674], ["Hf", 0.3542, 0.53, 0.6922], ["N", 0.3386, 0.6841, 0.9009], ["Hf", 0.0056, 0.2018, 0.9341], ["O", 0.4499, 0.6498, 0.7315], ["Hf", 0.4491, 0.4716, 0.7576], ["O", 0.3689, 0.9836, 0.8365], ["O", 0.0085, 0.7027, 0.7224], ["O", 0.6473, 0.8898, 0.7841], ["Hf", 0.5377, 0.9798, 0.814], ["Al", 0.5498, 0.1485, 0.9308], ["O", 0.7683, 0.4148, 0.7731], ["O", 0.3225, 0.8312, 0.7187], ["O", 0.6933, 0.8594, 0.6666], ["Al", 0.8325, 0.3519, 0.6852], ["O", 0.671, 0.8336, 0.9631], ["Hf", 0.4707, 0.8352, 0.7501], ["O", 0.518, 0.0008, 0.6647], ["O", 0.5244, 0.1838, 0.715], ["O", 0.8842, 0.3061, 0.7198], ["N", 0.5007, 0.5031, 0.6658], ["O", 0.984, 0.5724, 0.9037], ["Hf", 0.1554, 0.9237, 0.8275], ["O", 0.4868, 0.4995, 0.9619], ["O", 0.8447, 0.1903, 0.7716], ["O", 0.448, 0.2948, 0.7741], ["Hf", 0.829, 0.0087, 0.7522], ["O", 0.2074, 0.9833, 0.7839], ["N", 0.6639, 0.9999, 0.7242], ["Hf", 0.1468, 0.6604, 0.6961], ["O", 0.7574, 0.5906, 0.9045], ["O", 0.8545, 0.8342, 0.7248], ["Al", 0.6732, 0.0062, 0.6833], ["O", 0.6756, 0.3315, 0.662], ["O", 0.4063, 0.1588, 0.9102], ["Hf", 0.7885, 0.7786, 0.9306], ["O", 0.1323, 0.7507, 0.8523], ["N", 0.9399, 0.8347, 0.8409], ["O", 0.1898, 0.3246, 0.965], ["N", 0.0053, 0.0057, 0.6693], ["O", 0.3507, 0.3485, 0.7167], ["N", 0.9908, 0.9919, 0.9575], ["Hf", 0.3259, 0.49, 0.9346], ["N", 0.3082, 0.6588, 0.6669], ["O", 0.1181, 0.4196, 0.9219], ["N", 0.3356, 0.6677, 0.9597]]}, "definitions": "The barrier for holes is the channel's valence edge less the insulator's, and that for electrons is the insulator's conduction edge less the channel's. By our own rule, the glass's valence edge passes over one filled level for every 20 anions, which in oxides usually puts it 0.2 to 0.7 eV under the highest, and with nitrogen can put it further. Its conduction edge passes over up to as many empty levels that are spread over fewer than ten atoms.", "run_times": ["r²SCAN and HSE06 on the channel's crystal (8 atoms): 8 s on 16 vCPUs (Intel Xeon).", "melt, quench and vibrations of the glass with PET-MAD, 6 runs (109 atoms): 2,021 to 3,197 s each on 4 vCPUs (AMD EPYC).", "r²SCAN relaxation of the glass in the DFT code, 6 runs (109 atoms): 165 to 440 s each on 16 vCPUs (AMD EPYC).", "levels of the glass in the DFT code, once with HSE06 and twice with dielectric-dependent PBE0, 6 runs (109 atoms): 573 to 859 s each on 16 vCPUs (AMD EPYC, Intel Xeon).", "melt and quench of the insulator on the channel with PET-MAD, 10 runs (277 atoms): 1,428 to 2,569 s each on 16 vCPUs (AMD EPYC).", "r²SCAN relaxation of the stack in the DFT code, 10 runs (373 atoms): 226 to 657 s each on 16 vCPUs (AMD EPYC, Intel Xeon)."]}